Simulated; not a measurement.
{"formula": "B6O", "space_group": "R-3m", "property": "band gap under pressure", "method": {"name": "r²SCAN, from cells of slightly less and more volume with the shape and atoms relaxed, at 0 K", "program": "dft", "known_error": "In our tests of r²SCAN on nine mostly stiff crystals without moments, the gap's dE/d ln V was on average 1.0 eV from the measured one and its dE/dP 7 meV per GPa, though a soft crystal's error per GPa can be many times that."}, "notes": ["The remaining notes are on the crystal's structure and ground state.", "The gap in r²SCAN is typically 20 to 30% too narrow, by our tests."], "values": {"gap_slope_with_pressure_meV_per_GPa": 11.7, "gap_slope_with_log_volume_eV": -2.74, "least_direct_gap_slope_with_log_volume_eV": -2.74, "hydrostatic_bulk_modulus_GPa": 234}, "measured": ["The measured bulk modulus is 230 GPa, on a hot-pressed polycrystal (quoted by Zhang et al., Physical Review B, 2011).", "Crystals usually soften as they warm, so a modulus that is measured at room temperature tends to lie below the true one at 0 K.", "Measured: bulk modulus 223 GPa (ceramic, 298 K, with <1% boron, extrapolated to zero porosity).", "Measured: bulk modulus 243 GPa (polycrystal, 99% dense, pulse-echo ultrasound).", "Measured: bulk modulus 180 GPa."], "structure": {"cell": {"a": 5.372, "c": 12.28}, "sites": [["B", "18h", 0.1104, 0.8896, 0.3875], ["B", "18h", 0.1581, 0.8419, 0.1404], ["O", "6c", 0, 0, 0.122]], "relaxed_in": "r²SCAN", "starting_structure": "a measured one from the Crystallography Open Database"}, "ground_state": {"method": "r²SCAN", "program": "dft", "energy_above_hull_meV_per_atom": 0, "band_gap_eV": 2.13, "magnetic_order": "none"}, "notes_on_the_results": {"notes": ["With 2% less and more volume (steps of 0.02 in ln V), and the shape and atoms relaxed, the pressure changes by +4.83 and −4.51 GPa, which is a bulk modulus of 234 GPa. Each 1% of volume changes a by 0.29% and c by 0.43%.", "The r²SCAN gap changes by +56 meV when squeezed and by −54 meV when stretched, so dE/d ln V is −2.74 eV and dE/dP is 11.7 meV per GPa.", "The gap stays direct, so the least direct gap has nearly the same slope."]}, "run_times": {"this_property": ["r²SCAN relaxation in a fixed cell, 5 runs (14 atoms, 432 k-points): from 3 s (2 steps) to 20 s (5 steps) on 16 vCPUs, summing to 51 s.", "r²SCAN single point with band energies, 3 runs (14 atoms, 108 k-points): from 2 s (bands at 33 k-points) to 5 s (bands at 50 k-points) on 4 vCPUs (Intel Xeon), summing to 11 s.", "Together these used 14 vCPU-minutes."]}}